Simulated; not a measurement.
{"formula": "C10H10OS", "space_group": "P-1", "property": "spin–orbit splittings at the band edges", "method": {"name": "r²SCAN with spin–orbit coupling", "program": "dft", "known_error": "In our tests on 11 semiconductors with no atom heavier than tellurium, r²SCAN's split-off energies were typically 5% under the measured ones (in Carrier and Wei, arXiv:cond-mat/0403409), while its gaps are usually too narrow, and its spin splittings have had only one test against measurement (Sakano et al., arXiv:1205.3005)."}, "notes": ["The bands, and so the gap, were made self-consistent with spin–orbit coupling, with no atom moved.", "The crystal has an inversion, which with time reversal keeps every level twofold, so no band's spins are split.", "Coordinates of k are in the reciprocal axes of the conventional cell.", "The remaining notes are on the crystal's structure and ground state.", "In a crystal of molecules, the gap in r²SCAN+rVV10 was typically 35 to 45% narrower than by G₀W₀ in our tests."], "structure": {"cell": {"a": 6.618, "b": 7.764, "c": 8.409, "alpha": 92.55, "beta": 91.1, "gamma": 95.51}, "sites": [["C", "2i", 0.0205, 0.1345, 0.3315], ["C", "2i", 0.0696, -0.0004, 0.2296], ["C", "2i", 0.0817, 0.1303, 0.8205], ["C", "2i", 0.152, 0.7155, 0.0305], ["C", "2i", 0.1775, 0.8567, 0.6177], ["C", "2i", 0.2812, 0.1221, 0.771], ["C", "2i", 0.2888, 0.5202, 0.62], ["C", "2i", 0.3282, 0.9861, 0.6709], ["C", "2i", 0.4169, 0.3784, 0.1692], ["C", "2i", 0.4503, 0.5739, 0.7341], ["H", "2i", 0.1387, 0.234, 0.3716], ["H", "2i", 0.143, 0.5984, 0.954], ["H", "2i", 0.1474, 0.4778, 0.6781], ["H", "2i", 0.2065, 0.8266, 0.9625], ["H", "2i", 0.2244, 0.9965, 0.1911], ["H", "2i", 0.2543, 0.7019, 0.1317], ["H", "2i", 0.3288, 0.4114, 0.5435], ["H", "2i", 0.2973, 0.3392, 0.0841], ["H", "2i", 0.3965, 0.2247, 0.8102], ["H", "2i", 0.4827, 0.9805, 0.6321], ["O", "2i", 0.0498, 0.2696, 0.9164], ["S", "2i", 0.2379, 0.6894, 0.4822]], "relaxed_in": "r²SCAN+rVV10", "starting_structure": "a measured one from the Crystallography Open Database"}, "values": {"r²SCAN_gap_without_the_coupling_eV": 3.9, "r²SCAN_gap_with_the_coupling_eV": 3.9, "valence_top_at": "near k = (0.33, 0.08, −0.25)", "conduction_bottom_at": "near k = (0.29, 0.04, 0.17)", "valence_spin_splitting_meV": 0, "valence_spin_splitting_coefficient_α_eV_Å": 0, "conduction_spin_splitting_meV": 0, "conduction_spin_splitting_coefficient_α_eV_Å": 0}, "ground_state": {"method": "r²SCAN+rVV10", "program": "dft", "energy_above_hull_meV_per_atom": 273, "magnetic_order": "none"}, "notes_on_the_results": {"notes": ["Without the coupling, neither edge is a threefold level that lies clear of the other bands, so no split-off energy is given.", "The remaining notes are on the crystal's structure and ground state.", "Its volume ends 8% smaller than in the measured structure from which it began. The calculation leaves out thermal and zero-point expansion."]}, "run_times": {"this_property": ["r²SCAN single point, 2 runs (44 atoms): 13 s (24 k-points) and 19 s (96 k-points) on 16 vCPUs (Intel Xeon).", "r²SCAN single point with band energies, 3 runs (44 atoms, 24 k-points): from 11 s (bands at 15 k-points) to 32 s (bands at 114 k-points) on 16 vCPUs (Intel Xeon), summing to 66 s.", "r²SCAN+SOC single point with band energies (44 atoms, 24 k-points, with a search for the band edges over many further k-points): 42 s on 16 vCPUs (Intel Xeon).", "Together these used 37 vCPU-minutes."]}}